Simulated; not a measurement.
{"formula": "C5H9GdN2O8", "space_group": "C222_1", "property": "magnetic ordering temperature, exchange couplings and magnons", "method": {"name": "r²SCAN+rVV10 fit to collinear orders' energies, with a classical Monte Carlo", "program": "The DFT code and UppASD 6.0.2", "known_error": "Our tests had too few crystals with such spins to give its error."}, "notes": ["These values belong to the calculated collinear order, which may well not be the real one, and another order would have others.", "The couplings are from the energies of collinear orders, with the relaxed crystal held. 12 runs were made, in cells of up to 100 atoms. The k-meshes have 12 to 24 points.", "The magnons are from linear spin-wave theory without anisotropy.", "The Curie–Weiss temperature is much rougher than an ordering temperature, and can have the wrong sign where couplings compete.", "A coupling's neighbours are the number of such pairs that an atom of its first site has, on average.", "With the same couplings, quantum spins S would have mean-field and Curie–Weiss temperatures (S + 1)/S times as large as these classical ones.", "The model leaves out the spins' dipolar energy, which matters where they order at a few kelvin.", "The remaining notes are on the crystal's structure and ground state.", "The gap in r²SCAN+rVV10 is typically 20 to 30% too narrow, by our tests.", "r²SCAN+rVV10 can choose the wrong magnetic order, or give one to a crystal that really has none."], "caution": "The crystal's structure or ground state is in some doubt; see the notes after the results.", "structure": {"cell": {"a": 6.665, "b": 18.621, "c": 8.437}, "sites": [["N", "8c", 0.1391, 0.0605, 0.1672], ["H", "4a", 0.7402, 0, 0], ["H", "4b", 0, 0.1516, 0.25], ["H", "4b", 0, 0.8151, 0.25], ["H", "8c", 0.1572, 0.0061, 0.1726], ["H", "8c", 0.1863, 0.2114, 0.4556], ["H", "8c", 0.2352, 0.0909, 0.1013], ["Gd", "4b", 0, 0.3569, 0.25], ["C", "4a", 0.5745, 0, 0], ["C", "4b", 0, 0.0931, 0.25], ["C", "4b", 0, 0.8743, 0.25], ["C", "8c", 0.2264, 0.2574, 0.5321], ["O", "8c", 0.0155, 0.4498, 0.4317], ["O", "8c", 0.1637, 0.0942, 0.7249], ["O", "8c", 0.1764, 0.3188, 0.4859], ["O", "8c", 0.1808, 0.2551, 0.1585]], "relaxed_in": "r²SCAN+rVV10", "starting_structure": "a measured one from the Crystallography Open Database"}, "values": {"neel_temperature_K": 0.34, "mean_field_temperature_K": 0.52, "curie_weiss_temperature_K": -0.68, "model_keeps_the_order": true, "magnon_bandwidth_meV": 0.044, "fastest_magnon_speed_km_per_s": 0.028, "slowest_magnon_speed_km_per_s": 0.01, "mean_spins_with_what_they_induce_μB": {"Gd": 7.0}, "chief_couplings": [{"pair": "Gd–Gd", "distance_Å": 6.67, "neighbours": 2, "spins": "parallel", "J_meV": -0.01}, {"pair": "Gd–Gd", "distance_Å": 6.69, "neighbours": 4, "spins": "opposed", "J_meV": -0.03}, {"pair": "Gd–Gd", "distance_Å": 6.8, "neighbours": 2, "spins": "opposed", "J_meV": -0.02}, {"pair": "Gd–Gd", "distance_Å": 8.44, "neighbours": 2, "spins": "parallel", "J_meV": 0.0}]}, "ground_state": {"method": "r²SCAN+rVV10", "program": "dft", "energy_above_hull_meV_per_atom": 129, "magnetic_order": "antiferromagnetic", "kind_of_order_is_decided_in_this_method": false}, "notes_on_the_results": {"notes": ["They are fitted to E = −Σ J e·e over pairs of unit vectors, so a positive J favours parallel spins. There are 4 couplings, out to 8.4 Å, which take in those of longer bonds. The fit misses the energies by 0.00 meV per spin, where those energies span 0.15 meV per spin.", "All of one atom's couplings add up to: Gd +0.14 meV. In such a sum each counts as positive where it favours this order. In the model, parallel spins lie 0.15 meV per spin above this order, with the structure held.", "In the model this order is stable against every small turn, so no spiral, canting or other order lies lower.", "The remaining notes are on the crystal's structure and ground state.", "The magnetic order is undecided, since the lowest states are too close to rank with confidence.", "The gap depends on the order: in r²SCAN+rVV10 and on the same k-points, another state, with a net moment of 7.0 μB per formula unit, has a gap that is 0.06 eV narrower."]}, "run_times": {"this_property": ["r²SCAN+rVV10 single point, 12 runs (spin-polarised): from 22 s (50 atoms, 24 k-points) to 45 s (100 atoms, 12 k-points) on 16 vCPUs (AMD EPYC), summing to 6.8 min.", "UppASD, classical Heisenberg Monte Carlo temperature scan with the model's ground state and spin waves (2 spins and 10 couplings per cell, supercells of some thousands of spins): 14 s on 16 vCPUs (Intel Xeon).", "Together these used 1.9 vCPU-hours."]}}